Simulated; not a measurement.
{"formula": "Ca6ZrO8", "space_group": "Fm-3m", "property": "electric field gradients and quadrupole couplings", "method": {"name": "r²SCAN", "program": "dft", "known_error": "In our tests on 74 crystals, 83 quadrupole couplings of various elements lay typically 10% from the measured ones, and within 25% four times in five, though small ones can be far off."}, "notes": ["The gradients are for atoms at rest. Vzz is the tensor's principal value of largest size. A coupling is the size of eQVzz/h, for the isotope's tabulated quadrupole moment Q (Stone, IAEA, INDC(NDS)-0833, 2021). A site's number counts its element's sites in the structure's order.", "The remaining notes are on the crystal's structure and ground state.", "The gap in r²SCAN is typically 20 to 30% too narrow, by our tests."], "values": {"sites": {"Ca": {"Vzz_1e21_V_per_m2": 2.11, "asymmetry": 0.61, "isotope": "43Ca", "quadrupole_coupling_size_MHz": 2.08, "highest_NQR_line_MHz": 0.428}, "Zr": {"Vzz_1e21_V_per_m2": 0.0}, "O1": {"Vzz_1e21_V_per_m2": 0.0}, "O2": {"Vzz_1e21_V_per_m2": -0.94, "asymmetry": 0.0, "Vzz_axis": "along ⟨100⟩ (towards a neighbouring Zr)", "isotope": "17O", "quadrupole_coupling_size_MHz": 0.584, "highest_NQR_line_MHz": 0.175}}}, "structure": {"cell": {"a": 9.542}, "sites": [["Ca", "24d", 0, 0.25, 0.25], ["Zr", "4a", 0, 0, 0], ["O", "8c", 0.25, 0.25, 0.25], ["O", "24e", 0.2214, 0, 0]], "relaxed_in": "r²SCAN", "starting_structure": "a calculated one, made by putting other elements into a structure from the Materials Project or the Crystallography Open Database and relaxing it with the learned potential PET-OMat"}, "ground_state": {"method": "r²SCAN", "program": "dft", "energy_above_hull_meV_per_atom": 16, "magnetic_order": "none"}, "notes_on_the_results": {"notes": ["By Löwdin's projections, O2's p orbital along the axis of Vzz holds 1.69 electrons, and the two across it 1.68 each on average. These counts move charge from anions to cations, so they compare only between sites with like neighbours, and to about 0.03 electron. In our tests an imbalance of under 0.2 electron followed the gradient poorly."]}, "run_times": {"this_property": ["r²SCAN single point with electric field gradients (15 atoms, 6×6×6 k-mesh): 10 s on 4 vCPUs (Intel Xeon).", "r²SCAN single point (15 atoms, 6×6×6 k-mesh): 10 s on 4 vCPUs (AMD EPYC).", "Together these used 80 vCPU-seconds."]}}